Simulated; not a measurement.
{"formula": "WS2", "space_group": "P-6m2", "property": "Bader charges", "method": {"name": "r²SCAN+rVV10, with Bader's analysis of the density", "program": "our DFT code", "known_error": "In our tests on over 100 crystals, our DFT code's and VASP's mean charges of an element differed by 0.01 e in the median, and by about 0.3 e at most, in perchlorates, where our DFT code's match a calculation with all the electrons."}, "notes": ["A Bader charge is not an oxidation state: in a salt it's usually smaller, and in an alloy it also counts how the atoms share the space.", "Our own script averages the atoms' charges, and gives any maximum of the density on a bond between two like atoms of a non-metal or metalloid to those atoms.", "The values leave out spin–orbit coupling.", "The remaining notes are on the crystal's structure and ground state.", "The gap in r²SCAN+rVV10 is typically 20 to 30% too narrow, by our tests."], "structure": {"cell": {"a": 3.169, "c": 19.319}, "sites": [["W", "1a", 0, 0, 0], ["W", "2h", "1/3", "2/3", 0.3233], ["S", "2g", 0, 0, 0.2424], ["S", "2g", 0, 0, 0.4042], ["S", "2h", "1/3", "2/3", 0.0809]], "relaxed_in": "r²SCAN+rVV10", "starting_structure": "a calculated one from the Alexandria database"}, "values": {"mean_charges_e": {"W": 1.45, "S": -0.73}, "mean_basin_volumes_Å3": {"W": 12.7, "S": 21.7}}, "ground_state": {"method": "r²SCAN+rVV10", "program": "our DFT code", "energy_above_hull_meV_per_atom": 8, "magnetic_order": "none"}, "notes_on_the_results": {"notes": ["The remaining notes are on the crystal's structure and ground state.", "The crystal lies 8 meV per atom above another structure of this formula, a measured one (COD 9012191) in space group P6_3/mmc."]}, "run_times": {"this_property": ["Our DFT code, r²SCAN+rVV10 single point with Bader charges (9 atoms, 288 k-points): 28 s on 4 vCPUs (AMD EPYC)."]}}